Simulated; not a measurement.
{"formula": "Y3ZrPt12", "space_group": "P4/mmm", "property": "relaxed structure and formation energy", "method": {"name": "r²SCAN", "program": "our DFT code", "known_error": "On alloys and other crystals with few anions or none in our tests, it missed measured formation enthalpies by 0.05 eV per atom and volumes by 1.5% on average. Its competing phases and elements may have used any of our builds. Put on one zero, their energies agreed within 0.13 meV per atom in nine of ten, but about one magnetic run in fifty ended in another state."}, "notes": ["A learned potential took the relaxation's first steps, and DFT finished it. No distortion of lower symmetry was looked for, except any that an order of spins or orbitals brings, so the crystal may be unstable against one.", "The values with spin–orbit coupling rest on a further run, with no atom moved. All the others leave it out. In our tests on six compounds, our DFT code and VASP differed by 0.01 eV per atom on average in the coupling's effect on the formation energy.", "The hull is built from a list of measured and predicted phases of these elements, in the same method. Most of those were relaxed by a learned potential and then loosely by DFT, which in a few left the potential's cell as it was.", "In our tests the cohesive energies of 22 transition metals missed by 0.4 eV per atom on average, and a compound carries its elements' errors in proportion.", "The states at the Fermi level are averaged over about 0.1 eV.", "A label such as Y1 counts that element's sites, in the structure's order.", "The formation energy is relative to hcp Y (ferromagnetic in r²SCAN, unlike the real metal; the moments lower that metal by about 40 meV per Y atom), ω-Zr (lower in r²SCAN than its usual form) and fcc Pt.", "Our list of phases has no other structure of this formula, so none was compared."], "values": {"formation_energy_eV_per_atom": -1.08, "energy_above_hull_meV_per_atom": 1, "cohesive_energy_eV_per_atom": 6.47, "band_gap_eV": 0.0, "states_at_fermi_level_per_eV_per_atom": 0.59, "unenhanced_sommerfeld_coefficient_mJ_per_K2_per_mol_of_atoms": 1.4, "density_g_per_cm3": 16.53, "volume_Å3_per_atom": 16.94, "magnetic_order": "none", "formation_energy_with_spin_orbit_eV_per_atom": -1.039, "band_gap_with_spin_orbit_eV": 0.0, "states_at_fermi_level_with_spin_orbit_per_eV_per_atom": 0.63, "dimensions_of_bonding": 3, "is_polar": false, "nearest_neighbours_Å": {"Pt–Pt": 2.82, "Zr–Pt": 2.82, "Y–Pt": 2.88}, "neighbours": {"Y1 and Y2": "12 Pt at 2.88 to 2.93 Å [cuboctahedron]", "Zr": "12 Pt (8 at 2.82 and 4 at 2.88 Å) [cuboctahedron]", "Pt1, Pt3 and Pt4": "4 Y at 2.88 to 2.90 Å and 8 Pt at 2.88 to 2.91 Å [cuboctahedron]", "Pt2": "8 Pt at 2.82 Å and 4 Zr at 2.88 Å [cuboctahedron]", "Pt5": "2 Zr at 2.82 Å, 8 Pt (2 at 2.82, 4 at 2.88 and 2 at 2.91 Å) and 2 Y at 2.93 Å [cuboctahedron]"}, "lowest_mixture_of_other_formulas": [{"formula": "YPt3", "space_group": "Pm-3m", "share_of_atoms": 0.5, "formation_energy_eV_per_atom": -1.057, "structure_is_from": "the Materials Project"}, {"formula": "YZrPt6", "space_group": "P4/mmm", "share_of_atoms": 0.5, "formation_energy_eV_per_atom": -1.106, "structure_is_from": "Alexandria"}], "energy_above_that_mixture_meV_per_atom": 1}, "structure": {"cell": {"a": 4.076, "c": 16.314}, "sites": [["Y", "1a", 0, 0, 0], ["Y", "2g", 0, 0, 0.2513], ["Zr", "1b", 0, 0, 0.5], ["Pt", "1c", 0.5, 0.5, 0], ["Pt", "1d", 0.5, 0.5, 0.5], ["Pt", "2h", 0.5, 0.5, 0.2536], ["Pt", "4i", 0, 0.5, 0.1264], ["Pt", "4i", 0, 0.5, 0.3807]], "relaxed_in": "r²SCAN", "before_relaxation": {"source": "a calculated one from the Alexandria database", "space_group": "P4/mmm", "cell": {"a": 4.108, "c": 16.441}, "sites": [["Y", "1a", 0, 0, 0], ["Y", "2g", 0, 0, 0.2508], ["Zr", "1b", 0, 0, 0.5], ["Pt", "1c", 0.5, 0.5, 0], ["Pt", "1d", 0.5, 0.5, 0.5], ["Pt", "2h", 0.5, 0.5, 0.2533], ["Pt", "4i", 0, 0.5, 0.1262], ["Pt", "4i", 0, 0.5, 0.3804]]}}, "notes_on_the_results": {"notes": ["The relaxed crystal is itself among the listed phases, one from Alexandria.", "No lower state came from starting with parallel spins."]}, "run_times": {"relaxation_and_ground_state": ["The learned potential PET-MAD, first guess at the structure, which DFT may not use (16 atoms): 23 s on 4 vCPUs (AMD EPYC).", "Our DFT code, r²SCAN single point, 4 runs (16 atoms): from 16 s (144 k-points, light settings) to 27 s (144 k-points, spin-polarised, light settings) on 4 vCPUs (AMD EPYC), summing to 85 s.", "Our DFT code, r²SCAN single point (16 atoms, 768 k-points): 17 s on 16 vCPUs (AMD EPYC).", "Our DFT code, r²SCAN relaxation, 2 runs (16 atoms): 14 s (243 k-points, 5 steps) and 39 s (768 k-points, 4 steps) on 16 vCPUs (AMD EPYC).", "Our DFT code, r²SCAN single point with band energies (16 atoms, 196 k-points, bands at 103 k-points): 17 s on 16 vCPUs (AMD EPYC).", "Our DFT code, r²SCAN single point with density of states (16 atoms, 98 k-points, 784-point k-mesh for the density of states): 15 s on 16 vCPUs (AMD EPYC).", "Our DFT code, r²SCAN+SOC single point with density of states (16 atoms, 98 k-points, 784-point k-mesh for the density of states): 45 s on 16 vCPUs (AMD EPYC).", "Together these used 46 vCPU-minutes."]}}